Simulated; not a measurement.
{"formula": "CuTi2(PO4)3", "space_group": "R-3c", "property": "surface energy and band edges", "of": {"face": "(1 0 -1 4)", "termination": "O, with TiO at 0.24 Å beneath it as cut"}, "method": {"name": "r²SCAN on a slab", "program": "dft"}, "notes": ["The cut parts a slightly buckled plane of atoms, and a face that ends in the whole plane can have very different values.", "The cut breaks 7.7 Ti–O (1.98 Å) and 3.9 Cu–O (2.27 Å) bonds per nm², for the two new faces together.", "The slab is bare and stoichiometric. A learned potential (PET-OMat) chose its cut and starting positions, from which r²SCAN relaxed it, with its middle held.", "The remaining notes are on the crystal's structure and ground state.", "r²SCAN binds monovalent Cu in oxides too weakly against divalent Cu and the metal, by about 0.1 eV for each Cu atom in our test against measurement. So it makes Cu₂O unstable against CuO and Cu, though the real one is stable.", "r²SCAN puts Cu's and Ag's filled d levels too high, so such a compound's gap is typically 0.8 to 1.5 eV too narrow, and can close."], "caution": "Some of these results are doubtful; see the notes after them.", "structure": {"cell": {"a": 8.572, "c": 20.879}, "sites": [["Cu", "6b", 0, 0, 0], ["Ti", "12c", 0, 0, 0.1407], ["P", "18e", 0.2891, 0, 0.25], ["O", "36f", 0.0026, 0.1885, 0.19], ["O", "36f", 0.024, 0.1892, 0.9194]], "relaxed_in": "r²SCAN", "starting_structure": "a calculated one from the Materials Project", "slab": {"atoms": 180, "thickness_A": 21.3, "surface_cell": {"a": 8.57, "b": 12.1, "gamma": 90.0}}}, "values": {"surface_energy_J_per_m2": null, "ionisation_energy_eV": null, "electron_affinity_eV": null}, "ground_state": {"method": "r²SCAN", "program": "dft", "energy_above_hull_meV_per_atom": 13, "magnetic_order": "none"}, "notes_on_the_results": {"notes": ["More than 3.5 Å below the face, neighbouring atoms move 0.7 Å against each other as the slab relaxes, so it may no longer be a piece of this crystal. So its figures are unreliable, and none is given as a value."], "on_the_method": {"known_error": "None applies, since it gives no value."}}, "run_times": {"this_property": ["The learned potential PET-OMat, first guess at the structure, which DFT may not use (36 atoms): 9 s on 4 vCPUs (AMD EPYC).", "The learned potential PET-OMat, screening and relaxations of candidate slabs, 5 runs: from 9 s (at most 128 atoms) to 24 min (at most 128 atoms, 8 faces) on 16 vCPUs (AMD EPYC), summing to 52 min.", "r²SCAN relaxation in a fixed cell, 5 runs (cell with vacuum): from 49 s (72 atoms, 9 k-points, 5 steps) to 3.4 min (144 atoms, 4 k-points, 6 steps) on 16 vCPUs (Intel Xeon), summing to 12 min.", "r²SCAN single point, 12 runs: from 29 s (36 atoms, 96 k-points) to 27 min (216 atoms, 20 k-points, cell with vacuum) on 16 vCPUs (Intel Xeon), summing to 48 min.", "r²SCAN single point with band energies, 2 runs (cell with vacuum): 3.8 min (108 atoms, 16 k-points, bands at 16 k-points) and 5.8 min (180 atoms, 12 k-points, bands at 14 k-points) on 16 vCPUs (Intel Xeon).", "r²SCAN single point with band energies (36 atoms, 50 k-points, bands at 1 k-point): 46 s on 4 vCPUs (Intel Xeon).", "HSE06 single point with band energies (36 atoms, 50 k-points, bands at 2 k-points): 99 s on 16 vCPUs (Intel Xeon).", "HSE06 single point (72 atoms, 4 k-points, cell with vacuum): 1.7 min on 16 vCPUs (Intel Xeon).", "Together these used 33 vCPU-hours.", "These runs were for 3 cuts of its faces together."]}}